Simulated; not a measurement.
{"material": "amorphous SiO₂/largely crystalline HfO₂ with an oxide layer of 50% Ga and 50% Y", "family": "dipole layers between amorphous silica and largely crystalline hafnia", "design": {"dopant": "Ga", "codopant": "Y", "share": 50}, "added_cations_1e14_per_cm2": {"Ga": 3.63, "Y": 3.63}, "method": "Learned potentials made this structure. NEP89 quenched the two films, and PET-MAD relaxed them, and then, with every mass set to 25 u, melted the middle of the stack at 5000 K, held it at 3200 K for 4.5 ps, cooled it to 1400 K in 9 ps and then to 100 K, and relaxed it. r²SCAN at 500 eV (PAW, Γ point, dipole correction) then relaxed it for up to 12 steps, towards 0.12 eV/Å. Atoms tagged 0 stayed where the potentials put them, and those tagged 2 moved as one body. The undoped stacks' and crystalline oxides' values were calculated beforehand in the DFT code, with the same PAW files. A threshold shift is the vacuum step of a blank, which is the same stack with a layer of HfO₂, less this stack's.", "check_against_measurements": "This method missed its check: for six elements, differences between mean shifts were 0.32 V off, where 0.25 was allowed and predicting no change gives 0.44. That supports a large change's direction, and not its size. The other quantities are unchecked. No measured shift was compared for Ga. Measured with Y alone, in other stacks: −0.14 V for 0.1 nm of its oxide, and −0.22 V for 0.7 nm (Zheng et al., IEEE Transactions on Electron Devices, 2022).", "limits": "There is no silicon channel, gate metal or fixed charge, and the layer was put at the interface by hand. The potentials have no explicit long-range electrostatics. PET-MAD's energies favour large dipoles more than r²SCAN's do, so it probably exaggerates differences between layers. The slab's free faces can set its gap. The melt's height is fixed by an assumed volume for each oxide, which the added thickness mostly repeats.", "note": "This is one small glass. Its step scatters from glass to glass by 0.6 to 1.2 V, depending on the layer, so only the mean of many is a prediction. A state's shares are as the DFT code divides it among the atoms, and another division would give other shares.", "zero_of_the_shifts": "The blank only adds HfO₂ to HfO₂, which should shift nothing, yet its vacuum step lies 0.26 ± 0.05 V from that of the stack with no layer, for an unknown cause. So the zero of these shifts is unsure by about that much, and those from the blank were mostly more negative than the measured ones. This layer's mean shift is negative from the blank and positive from the stack with no layer, so the calculation doesn't show which way it moves a threshold.", "threshold_shift_of_all_cells_V": {"mean": -0.249, "standard_error": 0.071, "cells": 126, "mean_from_the_stack_with_no_layer": 0.009}, "r2SCAN": {"vacuum_step_hafnia_less_silica_eV": -1.081, "slab_gap_eV": 4.231, "highest_filled_state_shares": {"O": 0.96, "Si": 0.0, "Hf": 0.04, "Y": 0.0, "Ga": 0.0}, "lowest_empty_state_shares": {"O": 0.58, "Si": 0.02, "Hf": 0.23, "Y": 0.05, "Ga": 0.12}, "threshold_shift_V": -0.579, "largest_force_left_eV_per_angstrom": 0.088, "dopants": {"Ga": {"effective_coordination_number": 4.09, "oxygen_bond_angstrom": 1.872, "share_of_its_oxygens_on_Si": 0.31, "share_of_its_oxygens_on_Hf": 0.77}, "Y": {"effective_coordination_number": 6.02, "oxygen_bond_angstrom": 2.293, "share_of_its_oxygens_on_Si": 0.24, "share_of_its_oxygens_on_Hf": 0.88}}, "Si_O_Si_bridges": 44, "oxygens_on_one_Si": 8, "O_O_bonds": 0}, "structure_from_the_learned_potentials": {"cell_angstrom": [10.5, 10.5, 29.0], "elements": "O O O O O O Si O O O O Si O Si O O O O O O Si Si O O O Si O O Si Si O O Si O O O Si Si O O O Si O Si O Si O O O O O Si Si Si O O Si Si O Si O Si O Si O O O Si O O O Si O Hf Hf O O Hf O Hf Hf O O Hf O O Hf O O O O O Hf Hf Hf O O O O O O Hf O Hf O O O Hf O Hf O Hf Hf Hf O O Hf O O O O O O Hf O O O O O O O O Hf O O O Hf Hf O O Hf Hf O O Y O O O Y O O O Ga Y Ga O O Y O O Ga O Ga O", "tags": "01110010100100101010101110010100001011001011010001100111001001001101110112221122112222222111111122212222122211122111112121111222112112212122211111111111111111111111", "positions_angstrom": [[5.513, 0.102, 5.702], [9.606, 0.736, 10.039], [10.343, 5.595, 12.474], [6.538, 7.292, 10.302], [1.048, 9.253, 6.466], [4.401, 6.578, 8.59], [4.354, 3.665, 9.842], [0.268, 1.223, 5.661], [5.588, 0.951, 12.719], [9.171, 1.807, 7.647], [7.974, 6.078, 5.533], [4.94, 2.443, 12.521], [6.774, 4.021, 6.511], [9.333, 6.546, 8.274], [8.068, 0.209, 12.148], [2.059, 8.61, 8.779], [8.447, 7.597, 12.148], [5.366, 3.629, 8.593], [9.21, 6.633, 9.865], [2.837, 3.448, 9.152], [5.179, 7.664, 9.516], [8.251, 4.642, 6.311], [4.778, 4.974, 10.776], [6.173, 8.98, 12.648], [6.024, 3.662, 12.7], [6.03, 10.327, 8.716], [4.247, 4.987, 6.548], [6.268, 0.016, 10.308], [10.263, 1.562, 8.8], [2.402, 8.334, 10.374], [8.074, 7.434, 7.72], [4.642, 2.486, 6.294], [9.298, 1.867, 6.027], [9.106, 3.44, 5.589], [1.943, 1.741, 11.137], [2.879, 0.58, 6.201], [6.516, 10.387, 11.917], [1.452, 5.77, 12.088], [4.71, 0.629, 8.175], [7.489, 8.835, 5.606], [2.27, 0.398, 13.59], [4.408, 0.924, 6.585], [1.715, 6.998, 11.02], [1.634, 0.458, 12.09], [7.22, 0.104, 7.662], [5.948, 5.083, 11.932], [5.75, 8.758, 8.479], [9.016, 5.047, 7.701], [2.831, 7.26, 6.645], [3.89, 2.659, 13.69], [1.933, 9.611, 11.257], [1.318, 0.357, 6.581], [1.547, 7.996, 7.372], [1.688, 3.116, 10.286], [2.243, 5.943, 13.482], [1.718, 4.352, 11.322], [7.268, 7.373, 6.286], [4.265, 6.544, 6.968], [4.929, 8.168, 14.773], [5.257, 3.793, 6.98], [1.049, 0.831, 8.118], [6.093, 7.732, 13.683], [5.643, 7.14, 6.326], [7.098, 10.354, 6.051], [4.525, 2.469, 10.934], [4.031, 8.232, 10.519], [0.276, 7.023, 7.654], [9.284, 1.103, 11.599], [5.57, 6.366, 12.902], [0.315, 2.954, 9.451], [8.124, 0.929, 5.389], [7.952, 6.741, 10.885], [1.999, 4.586, 19.864], [0.413, 1.858, 23.18], [0.414, 7.113, 23.179], [5.666, 3.011, 23.602], [5.646, 1.252, 19.207], [0.413, 4.696, 15.522], [9.167, 8.262, 23.603], [9.164, 9.698, 22.075], [9.099, 3.412, 17.968], [0.365, 4.971, 17.83], [2.158, 8.26, 23.605], [7.413, 7.114, 23.184], [7.413, 0.609, 21.594], [3.913, 0.608, 21.592], [2.164, 4.447, 22.082], [5.664, 8.262, 23.611], [9.164, 5.82, 23.552], [7.214, 6.758, 17.329], [5.527, 4.377, 20.01], [2.26, 8.417, 15.942], [5.663, 7.984, 17.714], [1.747, 3.34, 18.131], [6.583, 0.73, 17.595], [7.31, 9.363, 17.868], [7.417, 3.335, 21.787], [3.914, 5.86, 21.597], [0.417, 5.851, 21.599], [7.238, 4.35, 17.89], [0.415, 3.326, 21.79], [3.913, 7.111, 23.183], [5.661, 0.571, 23.549], [2.162, 9.696, 22.074], [2.002, 7.16, 19.181], [0.413, 8.575, 21.78], [2.166, 5.818, 23.553], [5.665, 4.451, 22.078], [9.471, 9.956, 19.814], [4.312, 2.494, 19.774], [10.308, 6.836, 15.026], [5.663, 9.699, 22.079], [9.167, 4.449, 22.081], [7.313, 5.729, 19.367], [8.913, 7.101, 19.481], [10.469, 8.061, 17.634], [0.661, 0.607, 19.495], [4.295, 9.536, 17.533], [2.162, 3.008, 23.61], [8.216, 1.71, 17.54], [3.914, 3.334, 21.793], [0.24, 3.243, 14.094], [3.848, 3.565, 18.107], [2.35, 8.883, 18.102], [2.139, 9.724, 19.972], [9.162, 0.568, 23.547], [3.914, 8.582, 21.794], [0.413, 0.602, 21.595], [5.728, 7.165, 19.486], [9.068, 4.604, 19.833], [7.412, 5.861, 21.599], [0.06, 0.657, 12.524], [0.86, 1.348, 15.034], [9.164, 3.01, 23.607], [5.662, 5.82, 23.552], [5.448, 1.158, 16.018], [7.414, 1.865, 23.176], [0.284, 6.165, 19.439], [7.413, 8.582, 21.792], [2.162, 0.566, 23.546], [3.912, 1.861, 23.178], [7.274, 5.395, 15.852], [4.086, 6.823, 17.363], [2.473, 1.87, 19.421], [3.832, 5.802, 19.3], [8.311, 5.007, 13.942], [7.459, 5.245, 11.324], [2.617, 1.453, 15.968], [4.214, 3.076, 15.765], [0.403, 2.762, 16.572], [2.351, 4.571, 16.106], [1.166, 10.407, 17.721], [9.428, 3.96, 12.891], [3.501, 6.429, 15.217], [8.978, 8.728, 18.557], [9.02, 4.403, 16.194], [10.415, 10.161, 15.275], [3.821, 10.231, 15.248], [5.38, 4.96, 15.511], [8.981, 2.666, 11.772], [0.359, 8.479, 15.837], [0.067, 2.48, 19.066], [9.055, 6.72, 13.618], [7.371, 7.283, 14.618]]}, "structure_after_r2SCAN": {"cell_angstrom": [10.5, 10.5, 29.0], "elements": "O O O O O O Si O O O O Si O Si O O O O O O Si Si O O O Si O O Si Si O O Si O O O Si Si O O O Si O Si O Si O O O O O Si Si Si O O Si Si O Si O Si O Si O O O Si O O O Si O Hf Hf O O Hf O Hf Hf O O Hf O O Hf O O O O O Hf Hf Hf O O O O O O Hf O Hf O O O Hf O Hf O Hf Hf Hf O O Hf O O O O O O Hf O O O O O O O O Hf O O O Hf Hf O O Hf Hf O O Y O O O Y O O O Ga Y Ga O O Y O O Ga O Ga O", "tags": "01110010100100101010101110010100001011001011010001100111001001001101110112221122112222222111111122212222122211122111112121111222112112212122211111111111111111111111", "positions_angstrom": [[5.513, 0.102, 5.702], [9.605, 0.694, 10.006], [10.203, 5.571, 12.278], [6.496, 7.286, 10.274], [1.048, 9.253, 6.466], [4.401, 6.578, 8.59], [4.346, 3.649, 9.822], [0.268, 1.223, 5.661], [5.639, 0.979, 12.689], [9.171, 1.807, 7.647], [7.974, 6.078, 5.533], [4.937, 2.431, 12.436], [6.774, 4.021, 6.511], [9.333, 6.546, 8.274], [8.097, 0.115, 12.137], [2.059, 8.61, 8.779], [8.371, 7.63, 12.064], [5.366, 3.629, 8.593], [9.2, 6.627, 9.854], [2.837, 3.448, 9.152], [5.147, 7.68, 9.51], [8.251, 4.642, 6.311], [4.716, 4.955, 10.77], [6.093, 8.993, 12.596], [5.998, 3.662, 12.659], [6.03, 10.327, 8.716], [4.247, 4.987, 6.548], [6.291, 0.032, 10.293], [10.263, 1.562, 8.8], [2.37, 8.295, 10.363], [8.074, 7.434, 7.72], [4.642, 2.486, 6.294], [9.298, 1.867, 6.027], [9.106, 3.44, 5.589], [1.975, 1.678, 11.017], [2.879, 0.58, 6.201], [6.529, 10.383, 11.896], [1.326, 5.701, 12.024], [4.71, 0.629, 8.175], [7.489, 8.835, 5.606], [2.283, 0.354, 13.456], [4.408, 0.924, 6.585], [1.719, 6.945, 11.018], [1.617, 0.436, 11.989], [7.22, 0.104, 7.662], [5.914, 5.082, 11.892], [5.75, 8.758, 8.479], [9.016, 5.047, 7.701], [2.831, 7.26, 6.645], [3.801, 2.654, 13.509], [1.812, 9.551, 11.206], [1.318, 0.357, 6.581], [1.547, 7.996, 7.372], [1.683, 3.085, 10.252], [1.97, 5.782, 13.509], [1.688, 4.3, 11.298], [7.268, 7.373, 6.286], [4.265, 6.544, 6.968], [4.953, 8.147, 14.761], [5.257, 3.793, 6.98], [1.049, 0.831, 8.118], [6.072, 7.74, 13.617], [5.643, 7.14, 6.326], [7.098, 10.354, 6.051], [4.573, 2.417, 10.847], [3.999, 8.235, 10.522], [0.276, 7.023, 7.654], [9.24, 1.078, 11.549], [5.505, 6.386, 12.832], [0.29, 2.955, 9.449], [8.124, 0.929, 5.389], [7.91, 6.735, 10.827], [1.966, 4.507, 19.549], [0.373, 1.802, 22.84], [0.374, 7.056, 22.838], [5.626, 2.955, 23.262], [5.644, 1.208, 18.909], [0.464, 4.746, 15.231], [9.127, 8.206, 23.263], [9.124, 9.642, 21.734], [9.103, 3.366, 17.622], [0.372, 4.936, 17.512], [2.118, 8.204, 23.264], [7.373, 7.058, 22.843], [7.373, 0.552, 21.254], [3.873, 0.552, 21.251], [2.124, 4.391, 21.741], [5.624, 8.206, 23.271], [9.124, 5.764, 23.212], [7.178, 6.691, 17.096], [5.523, 4.33, 19.679], [2.227, 8.384, 15.672], [5.62, 7.943, 17.391], [1.729, 3.274, 17.813], [6.582, 0.686, 17.302], [7.264, 9.304, 17.561], [7.377, 3.278, 21.447], [3.874, 5.804, 21.256], [0.377, 5.795, 21.259], [7.195, 4.256, 17.534], [0.375, 3.269, 21.449], [3.873, 7.054, 22.843], [5.621, 0.514, 23.208], [2.122, 9.639, 21.733], [1.964, 7.094, 18.94], [0.374, 8.519, 21.44], [2.126, 5.762, 23.213], [5.625, 4.395, 21.737], [9.415, 9.907, 19.482], [4.265, 2.395, 19.477], [10.272, 6.848, 14.827], [5.623, 9.643, 21.739], [9.127, 4.393, 21.74], [7.253, 5.653, 19.047], [8.846, 7.041, 19.212], [10.42, 7.944, 17.396], [0.621, 0.532, 19.148], [4.27, 9.52, 17.31], [2.122, 2.951, 23.269], [8.2, 1.671, 17.165], [3.874, 3.277, 21.452], [0.162, 3.256, 13.85], [3.84, 3.508, 17.844], [2.364, 8.776, 17.852], [2.11, 9.671, 19.657], [9.122, 0.512, 23.207], [3.874, 8.526, 21.454], [0.373, 0.545, 21.255], [5.674, 7.117, 19.158], [9.028, 4.542, 19.48], [7.372, 5.805, 21.259], [0.066, 0.743, 12.456], [0.795, 1.351, 14.814], [9.124, 2.954, 23.266], [5.622, 5.764, 23.211], [5.41, 1.134, 15.776], [7.374, 1.808, 22.836], [0.228, 6.128, 19.106], [7.373, 8.526, 21.452], [2.122, 0.509, 23.205], [3.873, 1.804, 22.837], [7.235, 5.319, 15.644], [3.949, 6.859, 17.131], [2.447, 1.77, 19.068], [3.79, 5.722, 18.995], [8.147, 5.029, 13.72], [7.402, 5.231, 11.221], [2.558, 1.493, 15.791], [4.205, 3.054, 15.584], [0.34, 2.748, 16.282], [2.363, 4.513, 15.909], [1.136, 10.272, 17.401], [9.282, 3.952, 12.734], [3.485, 6.389, 15.029], [8.913, 8.642, 18.271], [9.054, 4.452, 15.907], [10.368, 10.145, 15.025], [3.759, 10.231, 15.114], [5.303, 4.976, 15.322], [8.808, 2.609, 11.677], [0.334, 8.493, 15.634], [0.041, 2.403, 18.729], [8.981, 6.73, 13.506], [7.36, 7.304, 14.512]]}, "run_times": ["melt and quench of 2 cells with the learned potential PET-MAD, 64 runs (164 atoms): 1,965 to 5,488 s each on 4 vCPUs (AMD EPYC, Intel Xeon).", "r²SCAN relaxation, 127 runs (164 atoms): 103 to 983 s each on 16 vCPUs (AMD EPYC, Intel Xeon).", "HSE06 single point, 4 runs (164 atoms): 441 to 606 s each on 16 vCPUs (AMD EPYC)."]}